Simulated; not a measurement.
{"material": "amorphous In₁₈Ag₁₄Te₆₈", "nominal_atomic_percent": {"Ag": 14.0, "In": 18.0, "Te": 68.0}, "how_its_cells_were_made": "The learned potential PET-MAD-S 1.6 cooled 6 melts of about 100 atoms (starting temperature 1000 K) at 7.6 to 8.2 K/ps, under 1 GPa and with its pressure corrected to DFT's, to 45% of their starting temperature, and then to 300 K in a few ps. VASP, in r²SCAN+rVV10 without spin, then relaxed each glass's atoms and volume at 0 K. The melts were cooled under a load, which was chosen to bring six trial glasses near their measured densities. So fast a quench leaves more disorder than a real glass has, and the composition may really crystallise or unmix.", "cell": "Number 1 of 6. One cell's values scatter about the glass's.", "atoms_in_the_cell": {"Ag": 14, "In": 18, "Te": 68}, "structure": {"method": "A learned potential's quench, last relaxed in r²SCAN+rVV10 by our DFT code.", "cubic_cell_side_angstrom": 14.841, "positions_angstrom": {"Ag": [[2.94, 9.37, 8.77], [4.65, 11.0, 10.49], [3.29, 3.8, 4.31], [3.49, 9.58, 3.3], [2.63, 2.12, 0.12], [9.83, 3.76, 10.84], [8.41, 8.3, 12.34], [0.56, 6.14, 8.67], [8.33, 1.3, 6.62], [8.98, 12.95, 11.84], [13.91, 10.83, 4.76], [8.13, 6.19, 14.25], [5.14, 6.26, 10.37], [4.4, 9.04, 0.08]], "In": [[13.67, 7.39, 3.0], [12.33, 0.04, 10.82], [5.9, 4.27, 7.34], [6.21, 9.69, 6.39], [13.53, 1.82, 3.75], [9.5, 4.79, 6.77], [14.72, 10.79, 0.44], [2.84, 14.26, 12.33], [5.9, 13.87, 13.92], [4.92, 5.18, 13.47], [3.42, 13.2, 8.09], [1.97, 14.24, 3.93], [7.57, 11.89, 9.54], [12.28, 7.77, 11.1], [1.05, 6.59, 14.39], [7.66, 2.22, 0.42], [12.64, 7.36, 6.64], [11.36, 14.11, 0.75]], "Te": [[13.87, 3.99, 5.69], [9.16, 0.16, 13.89], [5.42, 7.85, 4.41], [8.16, 11.72, 6.64], [8.79, 9.2, 9.76], [6.71, 9.75, 1.54], [9.91, 14.09, 9.49], [11.59, 5.66, 4.51], [4.23, 3.78, 9.63], [8.93, 7.71, 6.45], [12.43, 9.27, 14.35], [2.97, 7.2, 1.6], [9.01, 8.7, 0.26], [3.99, 12.33, 3.64], [11.63, 9.96, 6.24], [0.78, 5.53, 3.95], [11.47, 10.1, 9.67], [13.38, 12.58, 12.03], [13.91, 13.67, 3.84], [0.75, 2.45, 10.81], [11.14, 11.85, 13.45], [10.57, 13.34, 3.38], [6.5, 14.07, 6.16], [2.25, 0.48, 6.57], [2.01, 3.94, 7.98], [11.55, 2.29, 12.45], [5.22, 0.8, 11.81], [7.99, 5.2, 9.18], [2.28, 4.36, 13.24], [3.95, 5.99, 6.06], [5.57, 8.77, 8.97], [9.36, 7.51, 3.76], [3.56, 10.94, 6.35], [0.27, 9.67, 8.42], [2.18, 12.31, 10.45], [4.67, 1.73, 5.83], [10.4, 6.13, 12.42], [8.51, 1.72, 9.45], [2.33, 10.59, 13.78], [14.19, 0.8, 8.88], [12.17, 2.19, 1.27], [6.65, 11.49, 12.38], [7.31, 3.83, 12.96], [7.86, 13.86, 3.0], [5.17, 1.09, 1.16], [12.65, 5.89, 8.98], [1.59, 1.96, 2.78], [13.63, 4.1, 11.94], [0.22, 12.03, 6.96], [10.94, 1.06, 5.52], [14.25, 13.58, 0.85], [7.17, 5.48, 1.94], [13.19, 6.47, 0.4], [0.68, 9.65, 2.86], [5.84, 14.4, 8.97], [11.65, 9.58, 3.45], [0.24, 8.3, 12.14], [0.59, 7.72, 6.19], [2.23, 7.27, 10.54], [3.27, 12.98, 0.06], [4.53, 4.73, 1.57], [7.55, 3.51, 5.14], [11.58, 2.97, 7.5], [9.69, 3.34, 2.04], [12.75, 13.84, 6.75], [7.79, 12.3, 0.74], [5.63, 7.74, 12.71], [0.64, 0.88, 13.19]]}}, "density": {"method": "The volume that VASP's r²SCAN+rVV10 gave after the learned potential's quench.", "known_error": "It was about 4% under the measured density in 32 chalcogenide glasses and films.", "g_per_cm3": 6.22}, "thermal_conductivity": {"method": "Calculated by the harmonic theory of Allen and Feldman, in r²SCAN+rVV10 without spin, by our plane-wave PAW DFT code. That relaxed the cell's atoms again at its volume, to 0.003 eV/Å, and found its force constants by perturbation theory, at 420 eV and Γ. They were interpolated to 4×4×4 wavevectors. The long-ranged forces of the Born charges are left out in this cell, where the filled and empty levels at that k-point, which may be a defect's, lie within 0.5 eV, and the levels there are smeared by 0.05 eV. A mode's diffusivity sums its couplings to the others by the heat flux, and we gave that sum's delta function a Gaussian's standard deviation of 0.28 meV, which is four spacings of the lower half of the modes. The modes have Bose–Einstein statistics, and the structure is frozen at every temperature. Anharmonicity, the long free paths of sound waves, any electrons' heat and a film's interfaces are left out.", "known_error": "It usually reads low, and it failed its check on changes. For about 35 chalcogenide glasses and films at room temperature, it gave a median of about 0.75 of the measured value, and 0.6 to 1.15 for eight in ten. Most bulk selenides read about 0.7, as did Ge₂Sb₂Te₅, the best-measured film, while one laboratory's films and two Te-rich glasses mostly read high. It followed the changes among bulk Ge–Ga–Se glasses, but among like tellurides it did worse than assuming none. Other temperatures are unchecked, and many such glasses soften or crystallise below 600 K.", "at_300_k_w_per_m_k": 0.149, "along_x_y_and_z_at_300_k_w_per_m_k": [0.152, 0.154, 0.141], "by_temperature_w_per_m_k": {"100 K": 0.14, "150 K": 0.145, "200 K": 0.147, "250 K": 0.148, "300 K": 0.149, "400 K": 0.149, "500 K": 0.15, "600 K": 0.15}}, "run_times": ["r²SCAN+rVV10 relaxation, perturbation theory and Allen–Feldman sums in our DFT code (100 atoms): 3,561 s on 16 vCPUs (AMD EPYC)."]}